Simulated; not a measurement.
{"formula": "BaAg3", "space_group": "R-3m", "property": "optical response and colour of a metal", "method": {"name": "r²SCAN", "program": "dft", "known_error": "In our tests on 21 metals, its reflectance near 633 nm missed the measured one by 4 percentage points in the median, but by 19 to 28 in copper, TiN and AuAl₂, and in an earlier test by 38 in VN."}, "notes": ["The spectrum is that of independent particles, without local fields or spin–orbit coupling. The free electrons' damping isn't calculated, but taken as 0.1 eV. The transitions between bands are smeared by 0.1 eV, and their lifetimes, which would smooth peaks and dips, are left out.", "A reflectance is a flat surface's at normal incidence, and the colour is that of its mirror reflection in daylight. They and ε are means over polarisations. The film is free-standing and has that mean ε, and the sunlight is AM1.5G. The sphere is far smaller than the wavelength, and a value for a range is a mean over photon energy.", "r²SCAN puts the filled d bands of Ag too high, so any transitions from them begin too low, in a true metal by some tenths of an eV.", "The lowest plasmon is taken as the first energy at which ε₁ rises through zero with an ε₂ under 2, or under 5 if that zero is sharp. The strongest peak of energy loss can lie far higher."], "values": {"unscreened_plasma_energy_of_free_electrons_eV": 4.36, "least_unscreened_plasma_energy_over_polarisations_eV": 3.01, "polarisation_of_plasmon_and_onset": "across c", "lowest_plasmon_eV": 7.32, "interband_onset_eV": null, "reflectance_percent": {"450 nm": 56, "550 nm": 59, "633 nm": 62, "650 nm": 63}, "permittivity_at_633_nm": {"ε1": -7.2, "ε2": 7.3}, "interband_ε2": {"0.5 eV": 42, "0.75 eV": 52, "1 eV": 33, "1.25 eV": 21, "1.5 eV": 12, "2 eV": 7.0, "3 eV": 4.8, "5 eV": 4.3}, "plasmonic_quality_−ε1/ε2_at_633_nm": 0.99, "colour_CIELAB": {"L*": 81, "a*": 2, "b*": 3, "C*": 4}, "sunlight_absorbed_by_an_opaque_piece_percent": 36, "daylight_through_a_10_nm_film_percent": 51, "width_of_hyperbolic_range_eV": 0.0, "absorption_of_a_small_sphere_in_water_um2_per_um3": {"400 to 700 nm": 37, "700 to 1350 nm": 6.1}, "mean_interband_ε2_from_800_to_2500_nm": 34}, "structure": {"cell": {"a": 4.766, "c": 16.696}, "sites": [["Ba", "3a", 0, 0, 0], ["Ag", "3b", 0, 0, 0.5], ["Ag", "6c", 0, 0, 0.1992]], "relaxed_in": "r²SCAN", "starting_structure": "a calculated one from the Alexandria database"}, "ground_state": {"method": "r²SCAN", "program": "dft", "energy_above_hull_meV_per_atom": 28, "magnetic_order": "none"}, "notes_on_the_results": {"notes": ["The free electrons' plasma energy is 4.36 eV (4.9 across c and 3.0 along c). The plasmon is given for light polarised across c, where the crystal conducts best. That polarisation's ε₁ first rises through zero at 3.87 eV, but with an ε₂ of 2.3 that is too damped to count as a plasmon. With such a loss a zero counts only if its width is under a fifth of its energy, and this one's width is 1.09 eV. The lowest zero that is sharp, or has little loss, is the plasmon at 7.32 eV. By axis, the lowest plasmons are: 7.32 eV (a zero at 3.87 eV is too damped) across c and none under 8 eV (a zero at 0.55 eV is too damped) along c.", "Up to 8 eV, the mean ε₂ of the transitions between bands has local peaks of 55 at 0.7 eV and 5.7 at 5.2 eV. For light polarised across c, the ε₂ of the transitions between bands is already over 1 at 0.3 eV, the lowest energy that is looked at, so no onset is given. A clear window, in which it stays under 1 just above the plasmon, is looked for only where the plasmon lies under 5 eV.", "At 633 nm, by axis, ε is −12 + 7.1i across c and 2.3 + 7.8i along c. Depending on the polarisation, it reflects 77% across c and 33% along c, a contrast of 44 points.", "Between 0.5 and 5 eV, a small sphere of it in water absorbs with its most prominent peak at 3.16 eV, where its cross-section for each volume is 100 μm² per μm³ and ε is −3.1 + 2.5i for the polarisation that absorbs most. The sphere's plasmon needs ε₁ near −3.5 and a small ε₂.", "From 1.55 eV to 3.28 eV, ε₁ is negative for one polarisation and positive for another, and that is the widest of several such stretches. But to count as hyperbolic it has to be larger in size than ε₂ in both, and no such range is 0.05 eV wide. Within that stretch it comes nearest at 2.36 eV, where ε is −7.3 + 5.0i across c and 3.0 + 7.5i along c."]}, "run_times": {"this_property": ["r²SCAN single point with independent-particle optics (4 atoms, 675 k-points, 71 bands, k·p interpolation between the k-points): 51 s on 4 vCPUs (AMD EPYC)."]}}